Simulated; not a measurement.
{"formula": "BaIr2Si2", "space_group": "Fddd", "property": "electric field gradients and quadrupole couplings", "method": {"name": "r²SCAN", "program": "dft", "known_error": "These runs use's own PAW data, which differ from the ground state's."}, "notes": ["The gradients are for atoms at rest. Vzz is the tensor's principal value of largest size. A coupling is the size of eQVzz/h, for the isotope's tabulated quadrupole moment Q (Stone, IAEA, INDC(NDS)-0833, 2021).", "Spin–orbit coupling is left out, which can move the gradients at and beside Ir. In our tests it moved some heavy elements' by next to nothing, and Bi's in Bi₂Se₃ by over half."], "caution": "Some of these results are doubtful; see the notes after them.", "structure": {"origin_choice": 2, "cell": {"a": 6.484, "b": 10.425, "c": 12.121}, "sites": [["Ba", "8a", 0.125, 0.125, 0.125], ["Ir", "16g", 0.125, 0.125, 0.5022], ["Si", "16f", 0.125, 0.4461, 0.125]], "relaxed_in": "r²SCAN", "starting_structure": "a calculated one from the Alexandria database"}, "values": {"sites": {"Ba": {"Vzz_1e21_V_per_m2": 11.5, "asymmetry": 0.56, "isotope": "137Ba", "quadrupole_coupling_size_MHz": 65.4, "highest_NQR_line_MHz": 34.3}, "Ir": {"Vzz_1e21_V_per_m2": -13.5, "asymmetry": 0.8, "Vzz_axis": "along c", "isotope": "191Ir", "quadrupole_coupling_size_MHz": 266, "highest_NQR_line_MHz": 147}, "Si": {"Vzz_1e21_V_per_m2": 5.32, "asymmetry": 0.59}}}, "ground_state": {"method": "r²SCAN", "program": "dft", "energy_above_hull_meV_per_atom": 69, "magnetic_order": "none", "kind_of_order_is_decided_in_this_method": false}, "notes_on_the_results": {"notes": ["By Löwdin's projections in the DFT code, Ir's d orbitals hold 8.11 electrons, and dxy + dx²−y² − (dxz + dyz)/2 − dz² is +0.12, with z along the axis of Vzz. These counts move charge from anions to cations, so they compare only between sites with like neighbours, and to about 0.03 electron. A positive imbalance makes Vzz more positive, but uneven p orbitals, which aren't counted, often outweigh it.", "The gradient at Ir is less sure than the known error says.", "At Ba and Si, a coarser mesh of k-points may change the gradient by up to a quarter, or by 0.04 × 10²¹ V/m² where it is small.", "Where the asymmetry is near 1, Vzz's sign and axis say little.", "The remaining notes are on the crystal's structure and ground state.", "The crystal lies 69 meV per atom above another structure of this formula, one from the Materials Project in space group P2_1/c."]}, "run_times": {"this_property": ["r²SCAN single point with electric field gradients (10 atoms, 2,048 k-points): 6.3 min on 4 vCPUs (Intel Xeon).", "r²SCAN single point with electric field gradients on a coarser k-mesh as a check (10 atoms, 1,024 k-points): 45 s on 4 vCPUs (Intel Xeon).", "r²SCAN single point (10 atoms, 8×8×8 k-mesh): 80 s on 4 vCPUs (Intel Xeon).", "Together these used 34 vCPU-minutes."]}}